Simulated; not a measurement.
{"material": "amorphous SiO₂/largely crystalline HfO₂ with an oxide layer of 50% Ca and 50% Nb, at 3.6×10¹⁴ cations/cm²", "family": "thinner and thicker dipole layers between amorphous silica and largely crystalline hafnia", "design": {"dopant": "Ca", "codopant": "Nb", "share": 50, "cations": 4}, "added_cations_1e14_per_cm2": {"Ca": 1.81, "Nb": 1.81}, "method": "Learned potentials made this structure. NEP89 quenched the two films, and PET-MAD relaxed them, and then, with every mass set to 25 u, melted the middle of the stack at 5000 K, held it at 3200 K for 4.5 ps, cooled it to 1400 K in 9 ps and then to 100 K, and relaxed it. r²SCAN at 500 eV (PAW, Γ point, dipole correction) then relaxed it for up to 12 steps, towards 0.12 eV/Å. Atoms tagged 0 stayed where the potentials put them, and those tagged 2 moved as one body. The undoped stacks' and crystalline oxides' values were calculated beforehand in the DFT code, with the same PAW files. A threshold shift is the vacuum step of a blank, which is the same stack with a layer of HfO₂, less this stack's. The blank's layer has as many cations as this one. What HSE06 adds to the blank is taken from a blank with eight. No cell was tested for whether bonds still join the silica to the hafnia.", "check_against_measurements": "At this dose the method failed its check. With La, Al and Y, mean shifts from the blank were 0.165 V off, where predicting no shift gives 0.166, though the three came out in the measured order. From the stack with no layer, which wasn't the check's zero, they were 0.05 V off. The measured values were interpolated or scaled from other doses, and the other elements and quantities are unchecked at this one. No measured shift was compared for Ca. No measured shift was compared for Nb.", "limits": "There is no silicon channel, gate metal or fixed charge, and the layer was put at the interface by hand. The potentials have no explicit long-range electrostatics. PET-MAD's energies favour large dipoles more than r²SCAN's do, so it probably exaggerates differences between layers. The slab's free faces can set its gap. The melt's height is fixed by an assumed volume for each oxide, which the added thickness mostly repeats.", "note": "This is one small glass. Its step scatters from glass to glass by 0.6 to 1.2 V, depending on the layer, so only the mean of many is a prediction. A state's shares are as the DFT code divides it among the atoms, and another division would give other shares.", "zero_of_the_shifts": "The blank only adds HfO₂ to HfO₂, which should shift nothing, yet its vacuum step lies 0.21 ± 0.05 V from that of the stack with no layer, for an unknown cause. So the zero of these shifts is unsure by about that much, and those from the blank were mostly more negative than the measured ones.", "threshold_shift_of_all_cells_V": {"mean": -0.224, "standard_error": 0.067, "cells": 128, "mean_from_the_stack_with_no_layer": -0.011}, "r2SCAN": {"vacuum_step_hafnia_less_silica_eV": 0.325, "slab_gap_eV": 2.701, "highest_filled_state_shares": {"O": 0.96, "Si": 0.0, "Hf": 0.04, "Ca": 0.0, "Nb": 0.0}, "lowest_empty_state_shares": {"O": 0.32, "Si": 0.01, "Hf": 0.04, "Ca": 0.0, "Nb": 0.62}, "threshold_shift_V": -2.281, "largest_force_left_eV_per_angstrom": 0.706, "dopants": {"Ca": {"effective_coordination_number": 5.56, "oxygen_bond_angstrom": 2.381, "share_of_its_oxygens_on_Si": 0.5, "share_of_its_oxygens_on_Hf": 0.75}, "Nb": {"effective_coordination_number": 4.37, "oxygen_bond_angstrom": 1.92, "share_of_its_oxygens_on_Si": 0.4, "share_of_its_oxygens_on_Hf": 0.8}}, "Si_O_Si_bridges": 42, "oxygens_on_one_Si": 12, "O_O_bonds": 0}, "structure_from_the_learned_potentials": {"cell_angstrom": [10.5, 10.5, 28.0], "elements": "O O O O O Si O Si O O O O Si O Si O Si O Si O O O O Si O Si Si Si O Si O O O Si O Si Si O Si Si O O Si O O Si O Si O O O O O O O Si Si O O O O Si O O O O O O Si O O Si O O O O Hf O Hf Hf Hf Hf O O O O O O O Hf O O O O O O Hf O Hf Hf O O O O O O Hf O O O O Hf O Hf O O O Hf O Hf O O O O Hf O O O O O Hf Hf Hf O O Hf Hf O O Hf O Hf Hf Hf O O O O O Ca O Nb Ca O Nb", "tags": "11101000101010011001111111101001000111111101001000110011101000000100001011211122222121222121112122121111212211212121222222112212221211111211211211111111111", "positions_angstrom": [[4.534, 1.042, 10.858], [2.184, 8.031, 10.107], [6.252, 5.22, 11.464], [7.817, 4.798, 8.067], [0.646, 5.034, 12.305], [1.522, 1.25, 6.317], [5.402, 3.393, 7.81], [4.64, 0.647, 6.448], [1.74, 8.361, 12.639], [2.52, 8.545, 5.496], [4.091, 4.575, 9.872], [1.077, 5.396, 6.797], [4.533, 0.116, 9.497], [9.558, 6.74, 8.028], [8.636, 4.002, 6.911], [9.354, 0.917, 9.177], [1.932, 8.168, 14.232], [3.071, 0.876, 6.202], [10.462, 2.067, 8.67], [4.284, 6.853, 11.211], [6.003, 3.733, 18.607], [7.624, 6.752, 9.854], [5.524, 0.829, 13.357], [10.015, 5.834, 11.504], [9.832, 0.269, 14.12], [1.047, 8.461, 11.203], [5.055, 8.315, 11.312], [1.106, 8.886, 6.214], [8.549, 6.089, 12.308], [4.436, 5.568, 5.815], [0.708, 10.421, 5.754], [0.519, 2.168, 10.255], [4.964, 9.688, 5.814], [10.241, 6.297, 6.609], [1.336, 2.779, 5.711], [9.343, 1.636, 13.398], [4.654, 5.266, 11.238], [9.029, 1.241, 11.839], [4.274, 0.456, 12.432], [10.025, 0.795, 10.657], [4.003, 4.205, 12.305], [9.574, 5.073, 10.112], [2.011, 4.146, 6.343], [0.38, 9.955, 10.961], [1.316, 8.785, 7.84], [4.153, 4.334, 8.295], [4.27, 9.322, 12.281], [5.995, 3.208, 6.286], [0.04, 7.7, 5.831], [4.352, 5.691, 7.436], [10.395, 7.351, 11.083], [1.103, 9.37, 14.938], [7.597, 3.036, 6.18], [9.241, 5.176, 5.942], [2.97, 10.28, 9.254], [4.001, 4.122, 13.994], [7.242, 6.515, 11.414], [9.753, 3.099, 7.652], [6.526, 7.885, 11.868], [5.626, 4.54, 5.421], [3.855, 8.33, 7.735], [4.02, 8.399, 6.106], [4.667, 7.1, 5.37], [5.421, 1.825, 5.682], [1.115, 1.322, 7.862], [5.245, 9.178, 9.924], [2.792, 3.655, 7.696], [5.012, 0.698, 8.032], [2.661, 8.774, 8.758], [3.067, 4.83, 5.301], [2.806, 0.988, 12.985], [8.626, 5.834, 8.997], [1.302, 6.689, 14.632], [3.504, 2.816, 17.877], [2.251, 2.106, 22.697], [10.368, 9.889, 17.178], [4.823, 7.096, 15.48], [5.738, 8.107, 17.122], [7.5, 8.504, 22.27], [2.249, 5.918, 21.175], [0.5, 8.505, 22.273], [0.5, 3.254, 22.272], [7.5, 7.031, 20.882], [9.219, 6.237, 19.065], [0.499, 9.756, 20.688], [9.353, 3.11, 18.14], [0.501, 1.783, 20.883], [5.751, 7.359, 22.696], [0.501, 4.506, 20.69], [6.252, 1.61, 15.046], [9.248, 9.798, 22.644], [0.606, 4.438, 16.218], [7.958, 5.237, 16.511], [7.404, 2.289, 16.707], [9.249, 2.106, 22.696], [8.998, 0.778, 19.043], [4.001, 8.504, 22.274], [7.499, 1.781, 20.882], [7.455, 2.464, 18.762], [5.749, 5.918, 21.174], [7.928, 8.577, 18.442], [1.907, 0.862, 18.904], [9.475, 4.747, 14.402], [2.685, 6.069, 19.06], [2.25, 7.357, 22.699], [5.088, 3.188, 14.689], [5.749, 0.668, 21.172], [9.25, 7.357, 22.698], [6.005, 0.785, 18.884], [3.437, 8.288, 14.748], [3.998, 4.504, 20.691], [4.069, 7.482, 18.633], [7.499, 9.755, 20.687], [9.055, 3.465, 16.178], [3.998, 9.754, 20.689], [0.025, 1.89, 16.084], [2.247, 9.799, 22.647], [2.249, 0.669, 21.173], [0.5, 7.032, 20.883], [9.25, 0.669, 21.171], [5.75, 2.108, 22.697], [5.749, 4.55, 22.649], [7.792, 10.132, 15.839], [5.752, 6.319, 19.095], [7.5, 3.253, 22.273], [4.0, 1.782, 20.884], [4.168, 6.03, 17.071], [4.0, 7.03, 20.886], [7.498, 4.505, 20.689], [2.247, 4.549, 22.65], [7.63, 6.632, 18.104], [9.25, 5.918, 21.174], [6.7, 9.84, 17.555], [2.581, 0.937, 16.086], [5.291, 0.475, 16.366], [3.619, 0.782, 17.711], [4.174, 4.462, 18.514], [9.249, 4.547, 22.646], [3.496, 9.236, 18.035], [1.368, 0.949, 14.632], [5.75, 9.799, 22.646], [0.136, 1.271, 18.031], [8.395, 6.467, 14.796], [4.0, 3.253, 22.274], [4.038, 5.642, 14.39], [6.537, 6.864, 14.539], [9.314, 8.108, 14.057], [0.287, 2.43, 13.423], [2.437, 3.606, 14.185], [1.931, 3.02, 11.871], [8.156, 2.324, 14.244], [0.908, 4.854, 14.523], [10.228, 8.336, 18.89], [8.972, 7.578, 16.427], [9.479, 9.279, 15.531]]}, "structure_after_r2SCAN": {"cell_angstrom": [10.5, 10.5, 28.0], "elements": "O O O O O Si O Si O O O O Si O Si O Si O Si O O O O Si O Si Si Si O Si O O O Si O Si Si O Si Si O O Si O O Si O Si O O O O O O O Si Si O O O O Si O O O O O O Si O O Si O O O O Hf O Hf Hf Hf Hf O O O O O O O Hf O O O O O O Hf O Hf Hf O O O O O O Hf O O O O Hf O Hf O O O Hf O Hf O O O O Hf O O O O O Hf Hf Hf O O Hf Hf O O Hf O Hf Hf Hf O O O O O Ca O Nb Ca O Nb", "tags": "11101000101010011001111111101001000111111101001000110011101000000100001011211122222121222121112122121111212211212121222222112212221211111211211211111111111", "positions_angstrom": [[4.565, 1.157, 10.783], [2.182, 8.043, 10.098], [6.25, 5.307, 11.423], [7.817, 4.798, 8.067], [0.755, 5.275, 12.298], [1.522, 1.25, 6.317], [5.402, 3.393, 7.81], [4.64, 0.647, 6.448], [1.844, 8.443, 12.608], [2.52, 8.545, 5.496], [4.09, 4.66, 9.864], [1.077, 5.396, 6.797], [4.533, 0.16, 9.496], [9.558, 6.74, 8.028], [8.636, 4.002, 6.911], [9.388, 0.902, 9.152], [1.989, 8.484, 14.231], [3.071, 0.876, 6.202], [10.462, 2.067, 8.67], [4.324, 6.997, 11.216], [6.197, 4.023, 18.659], [7.631, 6.771, 9.833], [5.556, 1.184, 13.287], [10.056, 5.965, 11.511], [9.742, 0.582, 14.132], [1.076, 8.538, 11.216], [5.123, 8.448, 11.333], [1.106, 8.886, 6.214], [8.576, 6.173, 12.304], [4.436, 5.568, 5.815], [0.708, 10.421, 5.754], [0.498, 2.234, 10.229], [4.964, 9.688, 5.814], [10.241, 6.297, 6.609], [1.336, 2.779, 5.711], [9.294, 1.848, 13.244], [4.656, 5.403, 11.222], [8.928, 1.249, 11.753], [4.337, 0.667, 12.392], [10.018, 0.83, 10.66], [3.946, 4.46, 12.343], [9.622, 5.153, 10.123], [2.011, 4.146, 6.343], [0.439, 10.044, 10.972], [1.316, 8.785, 7.84], [4.153, 4.334, 8.295], [4.423, 9.521, 12.301], [5.995, 3.208, 6.286], [0.04, 7.7, 5.831], [4.352, 5.691, 7.436], [10.364, 7.494, 11.074], [1.173, 9.775, 14.729], [7.597, 3.036, 6.18], [9.241, 5.176, 5.942], [2.979, 10.283, 9.236], [3.849, 4.26, 14.001], [7.265, 6.584, 11.412], [9.753, 3.099, 7.652], [6.597, 7.986, 11.837], [5.626, 4.54, 5.421], [3.855, 8.33, 7.735], [4.02, 8.399, 6.106], [4.667, 7.1, 5.37], [5.421, 1.825, 5.682], [1.115, 1.322, 7.862], [5.275, 9.247, 9.906], [2.792, 3.655, 7.696], [5.012, 0.698, 8.032], [2.661, 8.774, 8.758], [3.067, 4.83, 5.301], [2.873, 1.191, 12.892], [8.626, 5.834, 8.997], [1.225, 7.168, 14.815], [3.632, 3.198, 17.868], [2.474, 2.569, 22.693], [10.373, 10.243, 17.014], [4.842, 7.12, 15.358], [5.787, 8.208, 16.757], [7.724, 8.967, 22.266], [2.472, 6.381, 21.171], [0.724, 8.968, 22.269], [0.724, 3.717, 22.268], [7.724, 7.494, 20.878], [9.36, 6.811, 19.009], [0.723, 10.219, 20.684], [9.536, 3.396, 18.037], [0.724, 2.246, 20.878], [5.975, 7.822, 22.692], [0.724, 4.968, 20.686], [6.337, 2.032, 14.933], [9.472, 10.261, 22.639], [1.04, 4.817, 16.344], [8.044, 5.547, 16.493], [7.508, 2.691, 16.571], [9.473, 2.569, 22.692], [9.329, 1.12, 19.032], [4.224, 8.967, 22.269], [7.723, 2.244, 20.878], [7.617, 2.704, 18.698], [5.973, 6.38, 21.17], [7.701, 9.0, 18.347], [2.039, 1.168, 18.831], [9.737, 5.126, 14.525], [2.918, 6.49, 19.036], [2.473, 7.82, 22.694], [5.136, 3.619, 14.653], [5.973, 1.131, 21.168], [9.474, 7.82, 22.694], [6.271, 1.156, 18.787], [3.523, 8.453, 14.712], [4.222, 4.967, 20.687], [4.316, 7.779, 18.557], [7.723, 10.218, 20.682], [9.141, 3.801, 16.13], [4.222, 10.217, 20.685], [0.082, 2.316, 15.878], [2.471, 10.262, 22.642], [2.473, 1.132, 21.169], [0.724, 7.495, 20.879], [9.474, 1.132, 21.167], [5.973, 2.571, 22.693], [5.973, 5.012, 22.644], [7.683, 10.431, 15.734], [5.916, 6.667, 19.043], [7.723, 3.716, 22.269], [4.224, 2.245, 20.879], [4.339, 6.17, 17.032], [4.223, 7.493, 20.882], [7.721, 4.968, 20.685], [2.47, 5.012, 22.645], [7.771, 7.009, 18.015], [9.474, 6.381, 21.169], [6.394, 10.082, 17.367], [2.445, 1.265, 16.146], [5.277, 1.012, 16.246], [3.676, 1.236, 17.628], [4.385, 4.78, 18.571], [9.473, 5.01, 22.642], [4.257, 9.739, 18.031], [1.391, 1.328, 14.516], [5.974, 10.262, 22.641], [0.326, 1.612, 17.836], [8.418, 6.689, 14.733], [4.224, 3.716, 22.27], [3.436, 5.712, 14.52], [6.485, 6.718, 14.363], [9.239, 8.378, 13.994], [0.256, 2.53, 13.092], [2.366, 3.566, 14.133], [1.869, 3.292, 11.798], [8.156, 2.683, 14.007], [1.238, 5.281, 14.695], [9.911, 9.106, 19.031], [8.832, 7.92, 16.345], [9.382, 9.612, 15.438]]}, "run_times": ["melt and quench of 2 cells with the learned potential PET-MAD, 64 runs (155 atoms): 2,238 to 5,243 s each on 4 vCPUs (AMD EPYC, Intel Xeon).", "r²SCAN relaxation, 128 runs (155 atoms): 98 to 640 s each on 16 vCPUs (AMD EPYC, Intel Xeon).", "HSE06 single point, 4 runs (155 atoms): 400 to 647 s each on 16 vCPUs (AMD EPYC)."]}